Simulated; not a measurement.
{"formula": "Sc2ZrCo9", "space_group": "R-3m", "property": "relaxed structure and formation energy", "method": {"name": "r²SCAN", "program": "dft", "known_error": "On magnetic metals in our tests, it missed measured formation enthalpies by 0.08 eV per atom and volumes by 2% on average. Its competing phases and elements may have used any of our builds. Put on one zero, their energies agreed within 0.13 meV per atom in nine of ten, but about one magnetic run in fifty ended in another state."}, "notes": ["A learned potential took the relaxation's first steps, and DFT finished it. No distortion of lower symmetry was looked for, except any that an order of spins or orbitals brings, so the crystal may be unstable against one.", "The hull is built from a list of measured and predicted phases of these elements, in the same method. Most of those were relaxed by a learned potential and then loosely by DFT, which in a few left the potential's cell as it was.", "In our tests the cohesive energies of 22 transition metals missed by 0.4 eV per atom on average, and a compound carries its elements' errors in proportion.", "The states at the Fermi level are averaged over about 0.1 eV.", "A label such as Co1 counts that element's sites, in the structure's order.", "The formation energy is relative to hcp Sc (ferromagnetic in r²SCAN, unlike the real metal; the moments lower that metal by about 40 meV per Sc atom), ω-Zr (lower in r²SCAN than its usual form) and ferromagnetic fcc Co (lower in r²SCAN than its usual form).", "Our list of phases has no other structure of this formula, so none was compared.", "r²SCAN puts the magnetic metals Cr, Fe and Co too low in energy beside many of their compounds, so one that has been made can seem unstable, most of all where that element is among its competing phases. In our tests, the formation energies of CoSb, Co₂P, Zr₂Co, HfCo₂, FeGe, FeSi and Cr₃Si lay about 0.1 to 0.2 eV per atom above measured ones, but those of Pt's alloys with Cr or Fe (CrPt₃, FePt, FePt₃ and Fe₃Pt) lay about as far below.", "r²SCAN can give a metal moments that are too large, or that the real one lacks, and can choose the wrong order."], "structure": {"cell": {"a": 4.83, "c": 23.577}, "sites": [["Sc", "6c", 0, 0, 0.1419], ["Zr", "3a", 0, 0, 0], ["Co", "3b", 0, 0, 0.5], ["Co", "6c", 0, 0, 0.3337], ["Co", "18h", 0.1654, 0.8346, 0.2501]], "relaxed_in": "r²SCAN", "before_relaxation": {"source": "a calculated one from the Alexandria database", "space_group": "R-3m", "cell": {"a": 4.815, "c": 23.784}, "sites": [["Sc", "6c", 0, 0, 0.1404], ["Zr", "3a", 0, 0, 0], ["Co", "3b", 0, 0, 0.5], ["Co", "6c", 0, 0, 0.335], ["Co", "18h", 0.1644, 0.8356, 0.2503]]}}, "values": {"formation_energy_eV_per_atom": -0.187, "energy_above_hull_meV_per_atom": 29, "cohesive_energy_eV_per_atom": 4.88, "band_gap_eV": 0.0, "states_at_fermi_level_per_eV_per_atom": 1.09, "unenhanced_sommerfeld_coefficient_mJ_per_K2_per_mol_of_atoms": 2.57, "density_g_per_cm3": 7.44, "volume_Å3_per_atom": 13.23, "magnetic_order": "ferromagnetic", "kind_of_order_is_decided_in_this_method": true, "net_moment_μB_per_formula_unit": 12.01, "dimensions_of_bonding": 3, "is_polar": false, "nearest_neighbours_Å": {"Co–Co": 2.4, "Sc–Co": 2.78, "Zr–Co": 2.79}, "neighbours": {"Sc": "12 Co (6 at 2.78, 3 at 2.85 and 3 at 2.90 Å), 3 Sc at 3.02 Å and 1 Zr at 3.35 Å", "Zr": "18 Co (6 at 2.79 and 12 at 3.11 Å) and 2 Sc at 3.35 Å", "Co1": "6 Co at 2.42 Å and 6 Sc at 2.85 Å [icosahedron]", "Co2": "9 Co (6 at 2.41 and 3 at 2.79 Å) and 3 Zr at 2.79 Å", "Co3": "7 Co at 2.40 to 2.43 Å, 3 Sc (2 at 2.78 and 1 at 2.90 Å) and 2 Zr at 3.11 Å [icosahedron]"}, "lowest_mixture_of_other_formulas": [{"formula": "ScCo2", "space_group": "Fd-3m", "share_of_atoms": 0.5, "formation_energy_eV_per_atom": -0.275, "structure_is_from": "the Materials Project"}, {"formula": "Zr6Co23", "space_group": "Fm-3m", "share_of_atoms": 0.403, "formation_energy_eV_per_atom": -0.195, "structure_is_from": "the Materials Project"}, {"formula": "Co", "share_of_atoms": 0.097}], "energy_above_that_mixture_meV_per_atom": 29}, "notes_on_the_results": {"notes": ["The relaxed crystal is itself among the listed phases, one from Alexandria."]}, "run_times": {"relaxation_and_ground_state": ["The learned potential PET-OMat, first guess at the structure, which DFT may not use (12 atoms): 8 s on 4 vCPUs (Intel Xeon).", "r²SCAN single point, 2 runs (12 atoms, spin-polarised): 25 s (64 k-points) and 63 s (256 k-points, light settings) on 4 vCPUs (AMD EPYC).", "r²SCAN relaxation, 3 runs (spin-polarised): from 20 s (12 atoms, 256 k-points, 6 steps) to 62 s (24 atoms, 128 k-points, 7 steps) on 16 vCPUs (AMD EPYC), summing to 2.0 min.", "r²SCAN single point, 7 runs (12 atoms, 256 k-points, light settings): from 11 s to 37 s (spin-polarised) on 4 vCPUs (AMD EPYC), summing to 3.0 min.", "r²SCAN single point, 9 runs (spin-polarised): from 12 s to 75 s (both of those: 24 atoms, 128 k-points, light settings) on 16 vCPUs (AMD EPYC), summing to 4.2 min.", "r²SCAN single point with band energies (12 atoms, 500 k-points, bands at 154 k-points, spin-polarised): 22 s on 16 vCPUs (AMD EPYC).", "Together these used 2.0 vCPU-hours."]}}